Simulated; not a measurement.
{"formula": "SrCa5", "space_group": "Cm", "property": "plasma frequency and Fermi velocity", "method": {"name": "r²SCAN", "program": "The DFT code and BoltzTraP2 26.3.1", "known_error": "In our tests on 28 metals, its plasma frequencies missed the measured ones by 13% in the median and were mostly too high, most of all in the magnets Fe and FeSn, at 1.7 and 2.6 times the measured."}, "notes": ["BoltzTraP2 interpolated the bands from 1602 irreducible k-points. The sums over the Fermi surface are at 300 K, without spin–orbit coupling. The plasma frequency is Drude's, unscreened. All electrons are taken to have one mean free path λ, which isn't calculated. Correlations that make electrons heavier are left out.", "These are the figures of the magnetic order that is given, and can change much with that order."], "structure": {"cell": {"a": 14.784, "b": 4.016, "c": 9.518, "beta": 105.09}, "sites": [["Sr", "2a", 0, 0, 0], ["Ca", "2a", 0.053, 0, 0.6056], ["Ca", "2a", 0.3289, 0, 0.6592], ["Ca", "2a", 0.3832, 0, 0.2801], ["Ca", "2a", 0.6665, 0, 0.3362], ["Ca", "2a", 0.7231, 0, 0.941]], "relaxed_in": "r²SCAN", "starting_structure": "a calculated one from the Alexandria database"}, "values": {"plasma_frequency_eV": 1.16, "rms_fermi_velocity_1e5_m_per_s": 2.76, "resistivity_times_mean_free_path_1e-16_ohm_m2": 113, "lowest_plasma_frequency_eV": 1.12, "highest_plasma_frequency_eV": 1.2, "resistivity_times_mean_free_path_along_best_axis_1e-16_ohm_m2": 103, "resistivity_times_mean_free_path_along_worst_axis_1e-16_ohm_m2": 126, "spin_polarisation_of_current_percent": -58}, "ground_state": {"method": "r²SCAN", "program": "dft", "energy_above_hull_meV_per_atom": null, "magnetic_order": "ferrimagnetic"}, "notes_on_the_results": {"notes": ["The plasma frequency is 1.20 eV along b, 1.14 at 15° from the normal to the ab plane and 1.12 at 15° from a, with a root mean square of 1.16.", "The resistivity times λ is 103 × 10⁻¹⁶ Ω m² along b, 114 at 18° from the normal to the ab plane and 126 at 18° from a, with a harmonic mean of 113.", "The mean plasma frequency is 0.53 eV for the majority spin and 1.03 eV for the minority spin, which add in squares. In these sums the two spins have 0.12 and 0.19 states per eV and atom, with root-mean-square velocities of 2.06 and 3.12 × 10⁵ m/s. With one relaxation time, the current's spin polarisation is 58%, in favour of the minority spin.", "The remaining notes are on the crystal's structure and ground state.", "The spin density's absolute value adds up to 3.34 μB per formula unit, and the moments within atomic spheres, without their signs, to 0.22. Before it's relaxed, this state lies 28 meV per atom below the one without spin. Another pattern of the spins is too close in energy to rank, so the pattern is in doubt, and with it the bands near the Fermi level. DFT often gives a metal weak moments that the real one lacks, so this one's may not be real.", "The energy above the hull has no value, since the competing phases weren't searched for spins that no one atom holds, which could lower them too."]}, "run_times": {"this_property": ["r²SCAN single point with band energies, 5 runs (6 atoms, 400 k-points, spin-polarised): from 4.8 min (bands at 82 k-points) to 12 min (bands at 320 k-points) on 4 vCPUs (Intel Xeon), summing to 36 min.", "r²SCAN single point with band energies, 2 runs (6 atoms, 400 k-points, spin-polarised): 2.3 min (bands at 1,602 k-points) and 6.0 min (bands at 614 k-points) on 16 vCPUs (Intel Xeon).", "BoltzTraP2, band interpolation and Boltzmann transport, 4 runs (6 atoms): from 4 s (11 bands, 82 irreducible k-points) to 12 s (15 bands, 1,602 irreducible k-points) on 4 vCPUs (AMD EPYC), summing to 27 s.", "Together these used 4.6 vCPU-hours."]}}